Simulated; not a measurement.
{"fragment": "CHCCHC", "formula": "C4H2", "face": "IrAl(110)", "about": "Part of a network of reactions for the thermal atomic layer deposition of IrAl on itself. The slab was cut from the crystal at rev-vdW-DF2's lattice (a = 3.006 Å), and is 6.5 Å thick, with its lowest 50% of atoms held and Al and Ir outermost. In rev-vdW-DF2 it had the lowest surface energy, by only 1 to 3%, of 8 endings of 5 low-index faces that aren't polar, each in its smallest cell, at chemical potentials midway between those of the film's equilibria with its two neighbouring solids. In rev-vdW-DF2's tests of this slab with Cl, CO and an adatom, a finer k-mesh than the energies' moved an energy of adsorption by up to 0.04 eV (2.2%), a wider cell (where the site was the same) by 0.02 eV (1.0%), and more held layers by 0.08 eV (4.1%), where the percentages are of those energies' mean size.", "method": "Plane-wave PAW DFT. rev-vdW-DF2 made the structures and vibrations, from starts that learned potentials proposed, and r²SCAN+rVV10, optB88-vdW and RPBE are single points on those structures. optB88-vdW is close kin to rev-vdW-DF2, so their agreement shows little, and RPBE has no dispersion, so it binds large fragments too weakly. A star marks what is adsorbed. Each fragment is alone in its cell on a clean face, where a film that grows is crowded and rough. Energies are electronic, with no zero-point energy unless they say so. The slab is Al32Ir32, with its lowest 32 atoms held, in a cell of 1.02 nm² by 22.5 Å, with a dipole correction. Its k-mesh is 2×2 shifted for structures and 3×3 for energies, which are extrapolated from a Gaussian smearing of 0.2 eV. Each energy had a search for lower electronic states. rev-vdW-DF2's also tested for a magnet, and the other methods have spin only where it found one. Free molecules and solids were relaxed in rev-vdW-DF2 too, in cells and meshes of their own, and each method has one cutoff for them and the slab. Atoms count as bonded within 1.22 times the sum of their covalent radii plus 0.1 Å, and hollows of different stacking aren't told apart. Wavenumbers are with the slab held still, so by the reduced mass the stretch of a bond to one of its atoms is too low, by up to about half where that atom is much the lighter.", "search": "The learned potential PET-MAD relaxed 112 starts, which were made by docking it at random sites. It then tried 64 changes to the lowest. Another learned potential relaxed 144 more starts. DFT relaxed 5 of the proposed structures.", "known_errors": ["Against 9 binding energies of H, O and small molecules on Ru, Rh and Ir, derived from measurements, the mean absolute error was 0.33 eV (29% of the mean size) in rev-vdW-DF2, 0.49 (43%) in r²SCAN+rVV10, 0.33 (29%) in optB88-vdW and 0.29 (25%) in RPBE. In rev-vdW-DF2, all of them were too strong. RPBE's error is mostly that of NH₃ and two alkanes, which it binds too weakly or not at all. In rev-vdW-DF2, 7 differences between them of over 0.2 eV (0.61 on average) were 25% off, and 100% had the right sign. So rev-vdW-DF2 missed our pass mark (0.2 eV and 25%, with differences under 50% off and 85% right in sign). Trends between faces are barely tested. No measured case had a halogen, a precursor or a large ligand, or was on Mo or a compound.", "A random 75 early fragments were searched again, about three times as hard and from another seed. In rev-vdW-DF2 that found a state over 0.1 eV lower (3% of a mean formation energy) in 6 of them, by at most 0.8 eV. The larger ones among them had had about 50 to 65 starts on PET-MAD, where later ones have 112."], "first_starts_that_became_something_else_on_PET-MAD": {"[CH]1[C]2[CH][C]12*": 2, "CCHCHC*": 1, "CHCCCH*": 1, "cyclo[CCHCCH]*": 1, "others": 1}, "formation_energy_eV": {"reaction": "4 CH4(g) → CHCCHC* + 7 H2(g)", "rev-vdW-DF2": 5.51, "r²SCAN+rVV10": 5.96, "optB88-vdW": 5.63, "RPBE": 6.82, "range": "1.31 eV, 22% of their mean size (0.45 eV without RPBE)", "signs": "agree"}, "in_rev-vdW-DF2": {"bonded": "C to 1 Al and 2 Ir; C to 1 Ir; C to 2 Al and 1 Ir (×2)", "bonds_to_the_slab_Å": {"C1–Al(s)": [1.97], "C1–Ir(s)": [2.07, 2.24], "C2–Ir(s)": [2.19], "C4–Ir(s)": [2.09], "C4–Al(s)": [2.2, 2.47], "C5–Ir(s)": [2.15], "C5–Al(s)": [2.24, 2.48]}, "own_bonds_Å": {"C1–C2": 1.44, "C2–H3": 1.1, "C2–C4": 1.45, "C4–C5": 1.38, "C5–H6": 1.1}, "bader_charge_e": -1.68, "bader_charges_e": {"C1": -0.84, "C2": -0.04, "H3": 0.07, "C4": -0.55, "C5": -0.4, "H6": 0.08}, "work_function_eV": {"clean": 5.22, "with_it": 4.66}, "d_band_centre_of_the_bonded_atoms_when_clean_eV": -1.69, "largest_move_of_a_slab_atom_Å": 0.39, "wavenumbers_cm-1": "230 293 303 388 418 459 466 585 643 820 840 909 1084 1116 1237 1478 3002 3027", "poses_and_their_eV_above_it_on_the_structures_mesh": [["C to 1 Al and 2 Ir; C to 1 Ir; C to 2 Al and 1 Ir (×2)", 0.0], ["C to 1 Al and 2 Ir; C to 1 Al and 1 Ir (×2)", 0.2], ["C to 1 Al and 2 Ir; C to 1 Ir; C to 1 Al and 1 Ir (×2)", 0.25], ["C to 1 Al and 1 Ir (×3)", 0.3]], "structure_Å": "C1 0.00 0.00 1.21; C2 0.05 -1.26 1.91; H3 -0.69 -1.53 2.68; C4 0.95 -2.25 1.36; C5 2.03 -3.10 1.45; H6 2.53 -3.18 2.43; Al(s) -1.47 0.97 0.32; Ir(s) -0.31 -1.70 -0.21; Ir(s) 1.38 0.73 -0.16; Al(s) 0.41 -4.19 -0.08; Al(s) 2.42 -1.58 -0.14; Ir(s) 3.06 -4.09 -0.15"}, "run_times": ["a search for a fragment's poses with the learned potential PET-MAD (70 atoms): 382 s on 16 vCPUs (Intel Xeon).", "relaxations with a learned potential, and not DFT (70 atoms): 23 s on one shared H100.", "rev-vdW-DF2 relaxation of a slab, 6 runs (64 to 70 atoms): 18 to 144 s each on 16 vCPUs (AMD EPYC, Intel Xeon).", "rev-vdW-DF2 single point on a slab, with a search for lower electronic states, 3 runs (64 to 70 atoms): 18 to 229 s each on 16 vCPUs (AMD EPYC, Intel Xeon).", "r²SCAN+rVV10 single point on a slab, with a search for lower electronic states, 2 runs (64 to 70 atoms): 67 to 80 s each on 16 vCPUs (AMD EPYC).", "optB88-vdW single point on a slab, with a search for lower electronic states, 2 runs (64 to 70 atoms): 24 to 47 s each on 16 vCPUs (AMD EPYC).", "RPBE single point on a slab, with a search for lower electronic states, 2 runs (64 to 70 atoms): 18 to 23 s each on 16 vCPUs (AMD EPYC).", "rev-vdW-DF2 force constants of an adsorbate by finite differences in the DFT code (70 atoms): 298 s on 16 vCPUs (AMD EPYC)."]}